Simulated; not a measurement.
{"formula": "KYbW2O8", "space_group": "C2/c", "property": "a calculation that gave no result", "of": "the optical frequencies, with the atoms that move in each", "method": {"name": "lattice dynamics at Γ, starting from the crystal as relaxed in vdW-DF-cx", "program": "VASP 6.6.1", "in_general": "The harmonic frequencies at the zone centre of the primitive cell are calculated in the ground state's own method and magnetic order, for a metal or an insulator. They leave out the longitudinal shift, anharmonicity and the rest of the zone, so they can't show that a crystal is stable. Against 15 or more crystals' measurements, r²SCAN's and HSE06's highest frequency was typically 2 or 3% off, more if soft. Our DFT code gives the force constants, or VASP the forces on displaced atoms, from which our own scripts take them. The scripts impose the crystal's symmetry and the acoustic sum rule, and find the modes."}, "notes": ["Its times may leave out other runs that it had begun."], "structure": {"cell": {"a": 10.603, "b": 10.29, "c": 7.472, "beta": 130.52}, "sites": [["K", "4e", 0, 0.2015, 0.25], ["Yb", "4e", 0, 0.7718, 0.25], ["W", "8f", 0.1978, 0.4986, 0.7339], ["O", "8f", 0.0229, 0.3906, 0.9698], ["O", "8f", 0.1236, 0.0823, 0.6872], ["O", "8f", 0.1916, 0.4252, 0.4457], ["O", "8f", 0.2236, 0.1604, 0.1251]], "relaxed_in": "vdW-DF-cx", "starting_structure": "a calculated one from the Materials Project"}, "notes_on_the_results": {"notes": ["It was stopped before it finished."]}, "run_times": {"this_calculation": ["VASP, vdW-DF-cx forces in one displaced cell for Γ phonons, unfinished (24 atoms, 294 k-points, spin-polarised): 4.0 h on 16 vCPUs (AMD EPYC)."]}}